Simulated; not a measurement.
{"formula": "Ba4PdP", "space_group": "P2/m", "property": "one free layer's structure and bands, and the energy to peel it off the crystal", "method": {"name": "r²SCAN+rVV10", "program": "dft", "known_error": "Layers with moments or a Hubbard U are all but untested against measurement, and in our tests of r²SCAN+rVV10 on others its exfoliation energies lay within the wide scatter of measurements for three crystals and 35% under the one measurement for a fourth, and of gapless layers only graphene has been compared, whose work function it put 0.3 eV too low."}, "notes": ["The layer's values leave out spin–orbit coupling.", "r²SCAN can give a metal moments that the real one lacks, so the layer's may be false, and so may the bands that it has with them.", "The layer was relaxed with about 14 Å of vacuum between its images, keeping its symmetry, and wasn't tested for distortions or unstable vibrations. Its cell is converged to about 0.3% by its stress, with any steps made between relaxations in fixed cells.", "The space group and the ground state are the bulk crystal's, as are the sizes of the errors in the later notes, though their warnings about the method hold for the layer too."], "caution": "Some of these results are doubtful; see the notes after them.", "values": {"exfoliation_energy_meV_per_Å2": 35.4, "exfoliation_energy_meV_per_atom": 217, "exfoliation_energy_from_a_better_stacking_meV_per_Å2": 36.0, "layer_band_gap_eV": 0.0, "layer_states_at_fermi_level_per_eV_per_atom": 0.9, "layer_work_function_eV": 2.7, "layer_magnetic_order": "ferromagnetic", "layer_net_moment_μB_per_formula_unit": 0.36, "layer_thickness_between_outermost_nuclei_Å": 3.34, "layer_strain_when_freed_percent": {"least": 1.2, "greatest": 1.5}, "layer_spacing_in_the_crystal_Å": 7.83, "shortest_contact_between_layers_Å": 5.13}, "structure": {"free_layer": {"layer_group_in_its_standard_setting": "p2/m11", "cell": {"a": 4.642, "b": 8.131, "gamma": 90.0}, "columns": ["element", "x", "y", "height_Å"], "atoms": [["Ba", 0.5, 0.8277, -1.672], ["Ba", 0.0, 0.3291, -1.653], ["Ba", 0.0, 0.6709, 1.653], ["Ba", 0.5, 0.1723, 1.672], ["Pd", 0.0, 0.0, 0.0], ["P", 0.5, 0.5, 0.0]], "relaxed_in": "r²SCAN+rVV10"}, "bulk_crystal": {"cell": {"a": 7.835, "b": 4.586, "c": 8.012, "beta": 90.48}, "sites": [["Ba", "2m", 0.2181, 0, 0.3323], ["Ba", "2n", 0.2214, 0.5, 0.8271], ["Pd", "1a", 0, 0, 0], ["P", "1f", 0, 0.5, 0.5]], "relaxed_in": "r²SCAN+rVV10", "starting_structure": "a calculated one from the Alexandria database"}}, "ground_state": {"method": "r²SCAN+rVV10", "program": "dft", "energy_above_hull_meV_per_atom": 61, "magnetic_order": "none"}, "notes_on_the_results": {"notes": ["Those differ slightly, which adds to the error of any difference between the runs, and can by itself fail a check.", "By an estimate from runs of rigid layers, the crystal would gain 0.5 meV/Å² by sliding its layers to another stacking.", "Unlike the crystal, the free layer has moments, from a start with parallel spins, which alone was tried.", "The shortest contact between the crystal's layers is Ba–Ba, which may be partly a chemical bond, unlike those in the van der Waals crystals of our tests."]}, "run_times": {"this_property": ["r²SCAN+rVV10 single point, 9 runs (6 atoms, 756 k-points): 17 to 27 s each on 16 vCPUs (AMD EPYC), summing to 3.2 min.", "r²SCAN+rVV10 single point (6 atoms, 84 k-points, cell with vacuum): 60 s on 4 vCPUs (AMD EPYC).", "r²SCAN+rVV10 single point, 3 runs (6 atoms, 84 k-points, spin-polarised, cell with vacuum): 93 s to 2.9 min each on 16 vCPUs (AMD EPYC), summing to 6.2 min.", "r²SCAN+rVV10 relaxation in a fixed cell, 4 runs (6 atoms, 84 k-points, spin-polarised, cell with vacuum, 4 steps): 2.4 to 4.2 min each on 16 vCPUs, summing to 13 min.", "r²SCAN+rVV10 single point with band energies (6 atoms, 84 k-points, bands at 131 k-points, spin-polarised, cell with vacuum): 3.5 min on 16 vCPUs (AMD EPYC).", "Together these used 7.0 vCPU-hours."]}}